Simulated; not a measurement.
{"material": "amorphous SiO₂/largely crystalline HfO₂ with an oxide layer of 50% Dy and 50% Ge", "family": "dipole layers between amorphous silica and largely crystalline hafnia", "design": {"dopant": "Ge", "codopant": "Dy", "share": 50}, "added_cations_1e14_per_cm2": {"Dy": 3.63, "Ge": 3.63}, "method": "Learned potentials made this structure. NEP89 quenched the two films, and PET-MAD relaxed them, and then, with every mass set to 25 u, melted the middle of the stack at 5000 K, held it at 3200 K for 4.5 ps, cooled it to 1400 K in 9 ps and then to 100 K, and relaxed it. r²SCAN in our DFT code at 500 eV (PAW, Γ point, dipole correction) then relaxed it for up to 12 steps, towards 0.12 eV/Å. Atoms tagged 0 stayed where the potentials put them, and those tagged 2 moved as one body. The undoped stacks' and crystalline oxides' values were calculated beforehand in our DFT code, with the same PAW files. A threshold shift is the vacuum step of a blank, which is the same stack with a layer of HfO₂, less this stack's. The learned potential is poor for open 4f shells, so it melted Y in place of Dy, and only the DFT relaxation tells the two apart. There Dy is trivalent, with its 4f electrons held in the core, so their levels are left out of the gap.", "check_against_measurements": "This method missed its check: for six elements, differences between mean shifts were 0.32 V off, where 0.25 was allowed and predicting no change gives 0.44. That supports a large change's direction, and not its size. The other quantities are unchecked. Measured with Dy alone, in other stacks: about −0.25 V from a 1 nm cap, of which an unknown share reached the interface (Van Elshocht et al., Journal of Vacuum Science and Technology B 27, 209, 2009). No measured shift was compared for Ge.", "limits": "There is no silicon channel, gate metal or fixed charge, and the layer was put at the interface by hand. The potentials have no explicit long-range electrostatics. PET-MAD's energies favour large dipoles more than r²SCAN's do, so it probably exaggerates differences between layers. The slab's free faces can set its gap. The melt's height is fixed by an assumed volume for each oxide, which the added thickness mostly repeats.", "note": "This is one small glass. Its step scatters from glass to glass by 0.6 to 1.2 V, depending on the layer, so only the mean of many is a prediction. A state's shares are as our DFT code divides it among the atoms, and another division would give other shares.", "caution": "Some of these results are doubtful; see the notes after them.", "zero_of_the_shifts": "The blank only adds HfO₂ to HfO₂, which should shift nothing, yet its vacuum step lies 0.26 ± 0.05 V from that of the stack with no layer, for an unknown cause. So the zero of these shifts is unsure by about that much, and those from the blank were mostly more negative than the measured ones. This layer's mean shift is negative from the blank and positive from the stack with no layer, so the calculation doesn't show which way it moves a threshold.", "threshold_shift_of_all_cells_V": {"mean": -0.188, "standard_error": 0.068, "cells": 127, "mean_from_the_stack_with_no_layer": 0.074}, "r2SCAN": {"vacuum_step_hafnia_less_silica_eV": -0.931, "slab_gap_eV": 4.445, "highest_filled_state_shares": {"O": 0.95, "Si": 0.0, "Hf": 0.04, "Dy": 0.01, "Ge": 0.0}, "lowest_empty_state_shares": {"O": 0.66, "Si": 0.07, "Hf": 0.1, "Dy": 0.06, "Ge": 0.11}, "threshold_shift_V": -0.975, "largest_force_left_eV_per_angstrom": 0.097, "dopants": {"Dy": {"effective_coordination_number": 4.96, "oxygen_bond_angstrom": 2.251, "share_of_its_oxygens_on_Si": 0.56, "share_of_its_oxygens_on_Hf": 0.39}, "Ge": {"effective_coordination_number": 3.97, "oxygen_bond_angstrom": 1.744, "share_of_its_oxygens_on_Si": 0.47, "share_of_its_oxygens_on_Hf": 0.33}}, "Si_O_Si_bridges": 40, "oxygens_on_one_Si": 16, "O_O_bonds": 0}, "structure_from_the_learned_potentials": {"cell_angstrom": [10.5, 10.5, 29.0], "elements": "O O O O O Si O Si O O O O Si O Si O Si O Si O O O O Si O Si Si Si O Si O O O Si O Si Si O Si Si O O Si O O Si O Si O O O O O O O Si Si O O O O Si O O O O O O Si O O Si O Hf O O O O Hf Hf O O Hf O O Hf O O Hf O Hf O O O O O Hf O Hf O O O O O O O Hf O O O Hf Hf Hf O O Hf O Hf Hf O O O Hf Hf Hf O O O O O O Hf Hf Hf O O Hf O O O O O O Hf O O O O O O Dy Dy Ge O O Ge O O O Ge O O O Dy Dy Ge", "tags": "0001011101010110011000000001011011100000001011011100110001011111101111011222212112112211212122221211222212212112211212122211112221121112111112121111111111111111111111", "positions_angstrom": [[1.98, 3.914, 7.778], [7.871, 2.614, 7.896], [5.545, 5.747, 6.4], [5.093, 8.444, 10.324], [4.013, 0.08, 5.82], [4.582, 1.921, 11.865], [3.598, 5.288, 10.108], [2.185, 5.581, 10.857], [9.98, 6.447, 5.018], [10.226, 4.03, 13.279], [4.756, 4.007, 8.167], [7.24, 9.599, 9.546], [0.583, 4.335, 8.507], [9.358, 8.87, 10.899], [4.228, 9.576, 11.104], [0.914, 9.46, 8.757], [7.845, 2.907, 6.281], [3.087, 1.884, 12.395], [1.918, 0.174, 9.328], [8.814, 4.104, 5.76], [8.344, 1.584, 5.445], [6.611, 7.559, 8.077], [1.002, 4.284, 5.364], [5.262, 9.753, 6.436], [1.362, 9.98, 6.244], [8.335, 0.04, 5.968], [10.143, 5.045, 5.858], [8.685, 3.808, 13.638], [5.351, 8.254, 5.812], [7.048, 4.296, 16.126], [6.511, 0.447, 14.674], [2.798, 0.661, 8.071], [8.59, 6.032, 10.605], [8.357, 10.172, 10.534], [5.026, 0.456, 11.243], [9.176, 7.733, 5.656], [5.084, 4.227, 6.598], [10.095, 8.07, 6.953], [2.203, 3.553, 6.19], [0.196, 9.522, 7.309], [6.27, 3.27, 6.03], [4.989, 9.603, 8.023], [5.701, 1.845, 14.595], [9.394, 0.018, 7.223], [9.012, 0.926, 9.754], [4.814, 4.29, 9.767], [2.123, 1.965, 5.885], [3.544, 8.227, 13.911], [7.873, 0.221, 11.97], [6.215, 4.986, 10.26], [6.756, 10.362, 6.307], [8.835, 9.25, 5.039], [3.699, 9.118, 12.555], [2.014, 7.774, 13.787], [10.26, 2.956, 8.68], [2.582, 0.539, 6.472], [6.294, 7.138, 6.53], [2.776, 9.757, 10.384], [7.734, 7.048, 5.849], [5.25, 2.296, 20.39], [8.324, 3.365, 10.384], [7.654, 4.732, 10.936], [7.641, 4.546, 12.578], [2.12, 4.778, 12.274], [1.309, 1.366, 10.141], [10.331, 5.324, 7.461], [4.732, 2.914, 10.59], [0.962, 4.825, 9.998], [8.84, 2.417, 9.169], [6.341, 2.93, 15.648], [3.7, 4.014, 5.782], [5.986, 8.757, 9.0], [5.643, 2.35, 13.045], [1.791, 7.274, 22.454], [5.288, 0.591, 23.982], [0.04, 0.904, 22.156], [5.288, 3.398, 23.92], [1.754, 4.855, 19.866], [8.792, 2.023, 22.449], [5.09, 0.979, 18.775], [10.478, 2.246, 18.231], [1.788, 0.591, 23.977], [3.512, 3.765, 19.728], [5.549, 9.822, 19.762], [5.292, 8.651, 23.928], [5.292, 7.275, 22.459], [2.153, 0.497, 16.57], [10.431, 4.883, 18.122], [3.542, 9.939, 23.554], [10.462, 7.388, 18.297], [0.042, 9.941, 23.552], [6.038, 5.562, 15.885], [3.54, 0.905, 22.162], [8.791, 5.838, 23.979], [5.286, 5.837, 23.982], [7.045, 8.683, 21.977], [1.777, 1.167, 18.399], [0.04, 6.157, 22.16], [8.925, 0.917, 18.632], [6.991, 1.838, 18.545], [1.789, 5.837, 23.975], [3.54, 6.158, 22.159], [1.787, 3.398, 23.915], [7.04, 6.159, 22.167], [5.265, 7.378, 20.285], [3.534, 3.427, 21.965], [0.038, 4.687, 23.544], [8.237, 10.424, 17.048], [0.04, 8.678, 21.974], [1.77, 7.868, 20.344], [0.078, 3.637, 19.786], [3.537, 4.688, 23.546], [5.289, 2.023, 22.453], [3.143, 10.437, 19.268], [0.166, 0.687, 12.621], [7.042, 9.941, 23.558], [8.822, 7.35, 20.328], [1.789, 2.023, 22.446], [7.032, 8.508, 19.873], [1.794, 8.649, 23.923], [8.789, 3.399, 23.918], [0.036, 3.429, 21.961], [1.717, 6.016, 17.9], [8.864, 6.068, 18.594], [10.443, 8.656, 19.84], [0.323, 10.314, 18.855], [7.039, 3.432, 21.967], [7.041, 0.908, 22.168], [8.792, 8.65, 23.931], [1.508, 5.807, 16.005], [5.062, 0.036, 17.051], [7.039, 4.688, 23.551], [7.03, 3.451, 19.815], [3.616, 8.612, 19.827], [8.444, 2.222, 13.818], [8.795, 0.592, 23.979], [6.496, 6.852, 14.326], [3.348, 7.507, 18.182], [7.516, 4.474, 17.675], [8.852, 2.201, 20.308], [1.75, 2.311, 20.245], [3.549, 8.681, 21.972], [10.169, 7.198, 12.803], [8.792, 7.277, 22.459], [3.42, 4.9, 17.992], [3.814, 9.111, 15.199], [6.981, 8.301, 15.47], [7.346, 7.449, 12.647], [8.263, 4.615, 15.034], [8.562, 9.84, 19.824], [1.213, 2.592, 11.892], [5.164, 6.193, 18.045], [3.727, 0.175, 15.951], [9.015, 9.93, 14.436], [3.57, 2.302, 18.32], [7.632, 9.924, 15.534], [1.872, 7.13, 10.966], [7.188, 7.267, 18.28], [8.694, 4.715, 20.033], [8.815, 7.345, 11.746], [4.635, 7.041, 13.866], [5.434, 4.677, 19.613], [4.156, 1.557, 14.975], [1.141, 8.796, 11.995], [1.03, 5.788, 13.946], [9.04, 0.673, 13.219]]}, "structure_after_r2SCAN": {"cell_angstrom": [10.5, 10.5, 29.0], "elements": "O O O O O Si O Si O O O O Si O Si O Si O Si O O O O Si O Si Si Si O Si O O O Si O Si Si O Si Si O O Si O O Si O Si O O O O O O O Si Si O O O O Si O O O O O O Si O O Si O Hf O O O O Hf Hf O O Hf O O Hf O O Hf O Hf O O O O O Hf O Hf O O O O O O O Hf O O O Hf Hf Hf O O Hf O Hf Hf O O O Hf Hf Hf O O O O O O Hf Hf Hf O O Hf O O O O O O Hf O O O O O O Dy Dy Ge O O Ge O O O Ge O O O Dy Dy Ge", "tags": "0001011101010110011000000001011011100000001011011100110001011111101111011222212112112211212122221211222212212112211212122211112221121112111112121111111111111111111111", "positions_angstrom": [[1.98, 3.914, 7.778], [7.871, 2.614, 7.896], [5.545, 5.747, 6.4], [5.053, 8.397, 10.304], [4.013, 0.08, 5.82], [4.52, 1.862, 11.833], [3.585, 5.23, 10.16], [2.16, 5.557, 10.878], [9.98, 6.447, 5.018], [10.127, 3.99, 13.28], [4.756, 4.007, 8.167], [7.211, 9.583, 9.551], [0.583, 4.335, 8.507], [9.3, 8.836, 10.945], [4.178, 9.51, 11.102], [0.914, 9.46, 8.757], [7.845, 2.907, 6.281], [3.013, 1.85, 12.325], [1.906, 0.172, 9.327], [8.814, 4.104, 5.76], [8.344, 1.584, 5.445], [6.611, 7.559, 8.077], [1.002, 4.284, 5.364], [5.262, 9.753, 6.436], [1.362, 9.98, 6.244], [8.335, 0.04, 5.968], [10.143, 5.045, 5.858], [8.59, 3.717, 13.622], [5.351, 8.254, 5.812], [6.889, 4.076, 16.096], [6.391, 0.256, 14.622], [2.798, 0.661, 8.071], [8.568, 5.996, 10.643], [8.332, 10.151, 10.534], [4.97, 0.392, 11.241], [9.176, 7.733, 5.656], [5.084, 4.227, 6.598], [10.095, 8.07, 6.953], [2.203, 3.553, 6.19], [0.196, 9.522, 7.309], [6.27, 3.27, 6.03], [4.989, 9.603, 8.023], [5.559, 1.642, 14.574], [9.394, 0.018, 7.223], [8.995, 0.895, 9.738], [4.8, 4.251, 9.77], [2.123, 1.965, 5.885], [3.519, 8.085, 13.879], [7.812, 0.219, 11.946], [6.211, 4.94, 10.227], [6.756, 10.362, 6.307], [8.835, 9.25, 5.039], [3.641, 9.01, 12.536], [1.976, 7.659, 13.785], [10.26, 2.956, 8.68], [2.582, 0.539, 6.472], [6.294, 7.138, 6.53], [2.734, 9.748, 10.395], [7.734, 7.048, 5.849], [5.047, 1.747, 20.508], [8.343, 3.332, 10.388], [7.636, 4.687, 10.925], [7.552, 4.44, 12.552], [2.042, 4.755, 12.29], [1.264, 1.362, 10.118], [10.331, 5.324, 7.461], [4.737, 2.858, 10.57], [0.95, 4.819, 9.994], [8.845, 2.395, 9.162], [6.212, 2.704, 15.624], [3.7, 4.014, 5.782], [5.965, 8.742, 9.001], [5.535, 2.238, 13.06], [1.588, 6.709, 22.566], [5.085, 0.026, 24.094], [-0.163, 0.34, 22.267], [5.084, 2.833, 24.032], [1.567, 4.316, 20.034], [8.588, 1.459, 22.561], [4.891, 0.464, 18.887], [10.302, 1.737, 18.346], [1.585, 0.027, 24.089], [3.308, 3.244, 19.846], [5.356, 9.228, 19.731], [5.089, 8.086, 24.04], [5.088, 6.71, 22.57], [2.028, 0.157, 16.614], [10.289, 4.38, 18.237], [3.338, 9.375, 23.665], [10.245, 6.898, 18.378], [-0.161, 9.377, 23.663], [5.851, 5.329, 15.909], [3.337, 0.341, 22.274], [8.588, 5.274, 24.091], [5.083, 5.273, 24.093], [6.841, 8.118, 22.088], [1.589, 0.644, 18.499], [-0.163, 5.593, 22.272], [8.748, 0.411, 18.726], [6.812, 1.338, 18.681], [1.586, 5.273, 24.087], [3.337, 5.594, 22.271], [1.584, 2.834, 24.026], [6.837, 5.594, 22.278], [5.057, 6.815, 20.39], [3.331, 2.863, 22.076], [-0.165, 4.122, 23.656], [8.154, 10.149, 17.002], [-0.163, 8.114, 22.085], [1.569, 7.319, 20.427], [-0.101, 3.111, 19.901], [3.333, 4.123, 23.658], [5.086, 1.459, 22.564], [2.974, 9.898, 19.323], [0.104, 0.621, 12.61], [6.839, 9.376, 23.67], [8.633, 6.793, 20.436], [1.586, 1.458, 22.558], [6.835, 7.937, 19.982], [1.59, 8.084, 24.035], [8.586, 2.835, 24.03], [-0.168, 2.864, 22.073], [1.533, 5.55, 17.998], [8.679, 5.542, 18.667], [10.239, 8.123, 19.937], [0.147, 9.789, 18.966], [6.835, 2.868, 22.078], [6.837, 0.344, 22.28], [8.589, 8.086, 24.043], [1.351, 5.548, 16.088], [4.964, -0.153, 17.04], [6.835, 4.124, 23.662], [6.835, 2.897, 19.97], [3.423, 8.071, 19.929], [8.389, 2.133, 13.837], [8.592, 0.027, 24.091], [6.419, 6.621, 14.352], [3.187, 6.996, 18.276], [7.382, 4.124, 17.627], [8.669, 1.646, 20.431], [1.557, 1.756, 20.353], [3.346, 8.117, 22.084], [10.155, 7.154, 12.812], [8.588, 6.713, 22.571], [3.192, 4.389, 18.104], [3.802, 8.948, 15.172], [6.892, 8.094, 15.456], [7.32, 7.319, 12.732], [8.072, 4.514, 14.995], [8.346, 9.274, 19.827], [1.125, 2.552, 11.882], [4.976, 5.664, 18.134], [3.612, -0.019, 15.968], [8.91, 9.803, 14.384], [3.369, 1.797, 18.446], [7.518, 9.73, 15.477], [1.871, 7.114, 10.942], [6.998, 6.751, 18.382], [8.491, 4.156, 20.088], [8.769, 7.303, 11.798], [4.587, 6.88, 13.812], [5.262, 4.117, 19.664], [4.011, 1.347, 14.952], [1.11, 8.739, 12.026], [0.959, 5.702, 14.0], [8.979, 0.591, 13.218]]}, "notes_on_the_results": {"known_limit": "Where our DFT code holds a lanthanide's 4f shell in the core, it uses pslibrary's PAW files with an added f projector. That projector was set by agreement with VASP, so a repeat in VASP isn't wholly independent. "}, "run_times": ["melt and quench of 2 cells with the learned potential PET-MAD, 64 runs (166 atoms): 1,964 to 5,375 s each on 4 vCPUs (AMD EPYC, Intel Xeon).", "r²SCAN relaxation in our DFT code, 128 runs (166 atoms): 105 to 1,311 s each on 16 vCPUs (AMD EPYC, Intel Xeon).", "HSE06 single point in our DFT code, 4 runs (166 atoms): 472 to 553 s each on 16 vCPUs (AMD EPYC)."]}